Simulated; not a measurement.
{"formula": "Ce3NbO6Cl3", "space_group": "P6_3/m", "property": "magnetic ground state among collinear orders", "method": {"name": "r²SCAN+U (U = 1 eV on Ce)", "program": "dft", "known_error": "On oxides and halides of Ce and uranium we have tested it on only two measured magnets, which are too few to give its error."}, "notes": ["The moments are spins alone, and a site's is that within a sphere whose radius is about 0.4 of its atom's shortest bond.", "The polarisation is averaged over about 0.1 eV."], "caution": "Some of these results are doubtful; see the notes after them.", "structure": {"cell": {"a": 9.284, "c": 5.395}, "sites": [["Ce", "6h", 0.4102, 0.0893, 0.25], ["Nb", "2c", "1/3", "2/3", 0.25], ["O", "12i", 0.1561, 0.5213, 0.012], ["Cl", "6h", 0.0514, 0.81, 0.25]], "relaxed_in": "r²SCAN+U (U = 1 eV on Ce)", "starting_structure": "a guess, made by putting other elements into another crystal's structure, and relaxing or resizing it with learned potentials"}, "values": {"magnetic_order": "ferromagnetic", "kind_of_order_is_decided_in_this_method": false, "net_moment_μB_per_formula_unit": 2.0, "magnetisation_T": 0.12, "site_moments_μB": {"Ce": 0.65}, "spin_polarisation_at_fermi_level_percent": 100, "whole_band_gap_of_the_insulating_spin_eV": 3.43, "list_of_orders": [{"order": "parallel spins", "energy_meV_per_magnetic_atom": 0}, {"order": "spins opposed in half of the Ce–Ce pairs at 3.95 Å, none at 4.03 Å and 2/3 at 6.01 Å", "energy_meV_per_magnetic_atom": 1.1}, {"order": "spins opposed in 1/3 of the Ce–Ce pairs at 3.95 Å, none at 4.03 Å and 2/3 at 6.01 Å", "energy_meV_per_magnetic_atom": 1.7}, {"order": "spins opposed in half of the Ce–Ce pairs at 3.95 Å, none at 4.03 Å and none at 6.01 Å", "energy_meV_per_magnetic_atom": 2.2}]}, "ground_state": {"method": "r²SCAN+U", "program": "dft", "energy_above_hull_meV_per_atom": 0}, "notes_on_the_results": {"notes": ["By their coarse meshes of k-points, the list's energies can be several meV off.", "The magnetic order is undecided, since the lowest states are too close to rank with confidence. One of them has opposed spins and no net moment, and the values are for another. The pairs that Cl bridges at over 140° are Ce–Cl–Ce at 6.01 Å (168°).", "This is the lowest state found from 43 collinear starts. The list's distances and energies, per Ce, are from rougher runs with fewer k-points, on the structure relaxed from parallel spins. The list leaves out further states, from +3.3 up.", "An order of the f orbitals strains the crystal by up to 0.2% and shifts atoms by up to 0.01 Å, which is averaged out in the structure that is given.", "The electrons with a U may settle in several states, and this is the lowest that a search found in this cell. The orbitals with a U have less symmetry than the starting structure, and the atoms were free to follow. The moment on Ce is the spin alone, without the orbital moment, which opposes the spin and is usually larger.", "The ground state's Fermi level lies less than 0.1 eV below a gap of about 1.2 eV, with 2 holes between them for every 26 atoms. It is a half-metal, with its gap in the minority spin.", "The crystal comes out as a metal with its U, which suits insulators: a U favours moments, and an order of charges or orbitals that would open a gap can be missed."]}}